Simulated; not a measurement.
{"formula": "NaH2AsO4·H2O", "space_group": "P2_12_12_1", "property": "relaxed structure and formation energy", "method": {"name": "r²SCAN", "program": "dft", "known_error": "On oxides and halides in our tests, it missed measured formation enthalpies by 0.07 eV per atom and volumes by 1% on average. Its competing phases and elements may have used any of our builds. Put on one zero, their energies agreed within 0.13 meV per atom in nine of ten, but about one magnetic run in fifty ended in another state."}, "notes": ["A learned potential took the relaxation's first steps, and DFT finished it. No distortion of lower symmetry was looked for, except any that an order of spins or orbitals brings, so the crystal may be unstable against one.", "The hull is built from a list of measured and predicted phases of these elements, in the same method. Most of those were relaxed by a learned potential and then loosely by DFT, which in a few left the potential's cell as it was.", "The formation energy leaves out zero-point energy, which matters with so much hydrogen.", "A label such as H1 counts that element's sites, in the structure's order.", "The formation energy is relative to bcc Na, H₂ molecules, black As (not its usual form) and O₂ molecules.", "The relaxed crystal is itself among the listed phases, one from the Materials Project.", "The gap in r²SCAN is typically 20 to 30% too narrow, by our tests."], "structure": {"cell": {"a": 5.114, "b": 8.41, "c": 10.295}, "sites": [["Na", "4a", 0.0768, 0.0948, 0.0915], ["H", "4a", 0.0408, 0.5076, 0.8012], ["H", "4a", 0.0565, 0.4487, 0.0492], ["H", "4a", 0.1402, 0.8835, 0.3499], ["H", "4a", 0.179, 0.2684, 0.3922], ["As", "4a", 0.0838, 0.3051, 0.6588], ["O", "4a", 0.0721, 0.8648, 0.4373], ["O", "4a", 0.172, 0.3929, 0.5211], ["O", "4a", 0.1759, 0.4202, 0.7896], ["O", "4a", 0.1975, 0.1229, 0.6856], ["O", "4a", 0.2452, 0.1971, 0.3219]], "relaxed_in": "r²SCAN", "before_relaxation": {"source": "a calculated one from the Open Quantum Materials Database", "space_group": "P2_12_12_1", "cell": {"a": 4.993, "b": 8.341, "c": 10.108}, "sites": [["Na", "4a", 0.0808, 0.1009, 0.0905], ["H", "4a", 0.0313, 0.516, 0.8026], ["H", "4a", 0.0636, 0.4521, 0.047], ["H", "4a", 0.1388, 0.8837, 0.3479], ["H", "4a", 0.1734, 0.2737, 0.3945], ["As", "4a", 0.0837, 0.3084, 0.6601], ["O", "4a", 0.0687, 0.8656, 0.4385], ["O", "4a", 0.1775, 0.3948, 0.5161], ["O", "4a", 0.1807, 0.428, 0.792], ["O", "4a", 0.2019, 0.121, 0.6885], ["O", "4a", 0.2331, 0.1957, 0.3216]]}}, "values": {"formation_energy_eV_per_atom": -1.327, "energy_above_hull_meV_per_atom": 0, "cohesive_energy_eV_per_atom": 3.83, "band_gap_eV": 4.86, "gap_is_direct": false, "least_direct_gap_eV": 4.91, "density_g_per_cm3": 2.73, "volume_Å3_per_atom": 10.06, "magnetic_order": "none", "dimensions_of_bonding": 3, "is_polar": false, "nearest_neighbours_Å": {"H–O": 0.98, "As–O": 1.66, "Na–O": 2.37}, "neighbours": {"Na": "6 O at 2.37 to 2.67 Å", "H1 and H4": "1 O at 1.00 to 1.02 Å, facing 1 O at 1.56 to 1.69 Å (O–H···O 161 to 172°)", "H2 and H3": "1 O at 0.98 Å, facing 1 O at 1.88 to 1.95 Å (O–H···O 168 to 177°)", "As": "4 O (2 at 1.66, 1 at 1.72 and 1 at 1.74 Å) [AsO₄ tetrahedron, angles 101 to 117°]", "O1": "2 H at 0.98 Å (105° apart) and 2 Na at 2.41 and 2.42 Å (Na–O–Na 117°)", "O2": "1 As at 1.66 Å and 1 Na at 2.42 Å", "O3 and O5": "1 H at 1.00 to 1.02 Å, 1 As at 1.72 to 1.74 Å and 1 Na at 2.39 to 2.67 Å", "O4": "1 H at 1.56 Å (bonded to another atom), 1 As at 1.66 Å and 1 Na at 2.37 Å"}, "lowest_mixture_of_other_formulas": [{"formula": "NaH2AsO4", "space_group": "P2_1/c", "share_of_atoms": 0.727, "formation_energy_eV_per_atom": -1.429, "structure_is_from": "OQMD"}, {"formula": "H2O", "space_group": "Cmc2_1", "share_of_atoms": 0.273, "formation_energy_eV_per_atom": -1.045, "structure_is_from": "the Materials Project"}], "energy_above_that_mixture_meV_per_atom": -2}, "measured": ["Measured on NaH2AsO4(H2O) (phase not stated): density 2530 kg/m³ (298 K).", "Measured on NaAsH4O5 (P21/m): volume 10.66 Å³/atom (diffraction)."], "notes_on_the_results": {"notes": ["Through its 6 O, Na shares corners with 2 Na (Na–O–Na 117°) and 4 As. Through its 4 O, As shares corners with 4 Na.", "Another structure of this formula, a measured one (COD 2106423) in space group P2_1/m, lies 1 meV per atom above the crystal, which counts as a tie, and its volume is about 2% larger.", "No moments survive from a start with parallel spins.", "The band gap is indirect, from the zone-boundary point k = (0.5, 0, 0.5) to Γ. The least direct gap lies at Γ. Here k is in the reciprocal axes of the conventional cell."]}, "run_times": {"relaxation_and_ground_state": ["The learned potential PET-MAD, first guess at the structure, which DFT may not use (44 atoms): 15 s on 4 vCPUs (Intel Xeon).", "r²SCAN single point, 2 runs (44 atoms): 28 s (24 k-points, spin-polarised) and 67 s (96 k-points) on 4 vCPUs (Intel Xeon).", "r²SCAN relaxation (44 atoms, 24 k-points, 6 steps): 41 s on 4 vCPUs (Intel Xeon).", "r²SCAN single point with band energies, 2 runs (44 atoms, 24 k-points): 23 s (bands at 18 k-points) and 57 s (bands at 58 k-points) on 4 vCPUs (Intel Xeon 6975P-C).", "Together these used 15 vCPU-minutes."]}}